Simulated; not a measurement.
{"formula": "BaPtSn2", "space_group": "R-3m", "property": "Mössbauer parameters", "of": {"nucleus": "119Sn"}, "method": {"name": "r²SCAN", "program": "dft", "known_error": "In our tests its isomer shifts missed 27 measured ones by 0.12 mm/s on average, and its splittings were typically a quarter off, and too large for tin(II)."}, "notes": ["The parameters are for atoms at rest. Velocities are for the γ ray of 23.87 keV. The splitting has the sign of eQVzz, for the excited level's tabulated quadrupole moment Q of −132 mb (Stone, IAEA, INDC(NDS)-0833, 2021).", "The isomer shift is against CaSnO₃ or SnO₂, from the density at the nucleus by a straight line that is fitted to the measured shifts of 27 sites. How well it ranks similar crystals hasn't been tested.", "Spin–orbit coupling is left out, which can move the gradients at and beside Pt and Sn. In our tests it moved some heavy elements' by next to nothing, and Bi's in Bi₂Se₃ by over half."], "values": {"sites": {"Sn": {"isomer_shift_mm_per_s": 1.98, "quadrupole_splitting_mm_per_s": 0.05, "Vzz_1e21_V_per_m2": -0.55, "asymmetry": 0, "Vzz_axis": "along c"}}}, "structure": {"cell": {"a": 4.534, "c": 19.206}, "sites": [["Ba", "3a", 0, 0, 0], ["Pt", "3b", 0, 0, 0.5], ["Sn", "6c", 0, 0, 0.2131]], "relaxed_in": "r²SCAN", "starting_structure": "a calculated one from the Alexandria database"}, "ground_state": {"method": "r²SCAN", "program": "dft", "energy_above_hull_meV_per_atom": 24, "magnetic_order": "none"}, "notes_on_the_results": {"notes": ["At Sn, a coarser mesh of k-points changes the quadrupole splitting by 0.01 mm/s.", "By Löwdin's projections, Sn's valence shell holds 1.41 s and 2.73 p electrons, of which the p orbital along the axis of Vzz holds 0.92 electrons, and the two across it 0.90 each on average. These counts move charge from anions to cations, so they compare only between sites with like neighbours, and to about 0.03 electron. In our tests an imbalance of under 0.2 electron followed the gradient poorly. In a few test crystals an s electron was worth about +3.6 mm/s of shift, and a p electron −0.4.", "The remaining notes are on the crystal's structure and ground state.", "Another structure of this formula, one from Alexandria in space group Cmcm, lies 23 meV per atom below the crystal."]}, "run_times": {"this_property": ["r²SCAN single point with electric field gradients, 2 runs (4 atoms): 12 s (4,000 k-points) and 33 s (10,976 k-points) on 16 vCPUs.", "r²SCAN single point (4 atoms, 2,048 k-points): 13 s on 4 vCPUs (AMD EPYC).", "Together these used 13 vCPU-minutes."]}}